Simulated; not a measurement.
{"material": "Pn-3m SiC₂N₄(100), distorted by relaxation, on Fm-3m Au(100)", "what": "A dielectric film's permittivity, and the inverse capacitance of its ideal interface, calculated in r²SCAN+rVV10", "check_against_measurements": "The interface capacitance from this method failed its check against measurements, so it is only an ideal, abrupt interface's and shouldn't be taken for a real device's. On six measured capacitors it did worse than guessing, being about 60 m²/F too low for two of amorphous Al₂O₃, for which sapphire stood in, and from 7 too low to 9 too high for the others. The permittivities were far better than guessing, but also missed the bars that were set beforehand: the static one through a few crystals with soft modes, and the electronic one narrowly.", "cell": {"method": "Both lattices are from r²SCAN+rVV10 in VASP, and the electrode is strained to fit the film. This is the pair's smallest fit, whose faces needn't be those that would grow. The learned potential PET-MAD, with D3's dispersion, relaxed 32 placings and chose the endings and how the two lie. r²SCAN+rVV10 in our DFT code then relaxed the stack to 0.01 eV/Å, within any symmetry that it nearly had, and with the electrode's last 3 Å held where that potential left it. The DFT runs have no spin. It wasn't searched for unstable modes, and nothing tests whether the two would react.", "film": {"bulk_lattice_lengths_A": [6.639, 6.639, 6.639], "atoms": 56, "thickness_between_outer_atoms_A": 20.6, "plane_at_the_interface_before_relaxing": "1 N"}, "electrode": {"bulk_lattice_lengths_A": [4.112, 4.112, 4.112], "atoms": 25, "thickness_between_outer_atoms_A": 8.2, "plane_at_the_interface_before_relaxing": "5 Au", "strain_in_the_plane": "+2.1% and +2.1%"}, "shortest_distance_across": "2.25 Å, from the electrode's Au to the film's N"}, "warnings": ["Some of these results are doubtful; see the notes after them."], "with_frozen_ions": {"method": "r²SCAN+rVV10, with electrons and then holes drawn in by a charged sheet over the film. The ions are frozen.", "program": "our DFT code", "no_value": "The gate changed the filling of the film's own levels by more than our limit, which is 2% of the added carriers, with both electrons and holes. That says nothing of a real stack's leakage, since this functional's gaps are too narrow and the levels may belong to the film's cut faces."}, "bulk_crystal": {"method": "The dielectric response of the film's bulk crystal in r²SCAN+rVV10, along the film's normal, at 0 K and in a fixed cell", "program": "our DFT code", "known_error": "Against measurements, the electronic value was 5% too high on average (41 crystals). The static one was a median of 5% off (43), but up to 60% too high where a mode is soft, and over three times too high in rutile.", "why_null": "The crystal has an unstable mode at 0 K, and so no static permittivity.", "pressure_at_this_lattice_GPa": -0.1, "static_permittivity": null, "electronic_permittivity": 2.49}, "structure": {"about": "As relaxed above. The first 56 atoms are the film's.", "cell_in_the_plane_A": [[6.639, 0.0], [0.0, 6.639]], "symbols": "N C N Si N N C C N N Si N N C C N N Si N N C C N N Si N N C C N N Si N N C C N N Si N N C C N N Si N N C C N N Si N C N Au Au Au Au Au Au Au Au Au Au Au Au Au Au Au Au Au Au Au Au Au Au Au Au Au", "positions_A": "6.90 -0.52 36.07; 6.36 0.48 35.79; 5.83 1.59 35.43; 4.81 2.35 34.48; 3.18 1.95 34.38; 4.92 4.03 34.41; 2.22 1.47 33.84; 5.30 4.99 33.81; 1.26 1.01 33.28; 5.57 5.96 33.14; -0.15 0.56 32.53; 5.38 1.94 32.56; 0.31 6.76 30.92; 4.70 2.57 31.72; 1.25 6.02 30.68; 3.98 3.25 31.07; 2.19 5.31 30.44; 3.18 4.11 29.81; 2.29 3.01 28.93; 4.38 4.81 28.87; 1.72 2.12 28.36; 5.41 5.15 28.36; 1.10 1.26 27.80; 6.46 5.45 27.84; 0.72 -0.11 26.89; 6.45 0.32 25.54; 2.15 5.77 26.43; 5.79 1.23 25.08; 2.68 4.77 26.02; 5.18 2.12 24.55; 3.28 3.78 25.68; 3.75 2.98 24.25; 2.51 1.94 23.80; 4.04 4.12 23.04; 2.05 1.01 23.19; 4.87 4.93 22.70; 1.57 0.04 22.66; 5.61 5.81 22.33; 0.45 -0.57 21.54; 6.87 0.54 20.29; 1.02 4.60 20.94; 6.05 1.38 19.95; 1.93 3.91 20.54; 5.31 2.24 19.58; 2.78 3.14 20.17; 3.97 3.06 18.96; 3.36 2.22 17.63; 4.43 4.63 18.57; 2.42 1.53 17.31; 5.15 5.34 17.90; 1.50 0.84 16.96; 5.82 6.15 17.31; 0.42 6.42 16.19; 1.25 4.90 15.96; 2.49 4.77 15.76; 3.65 4.61 15.51; 6.10 0.46 6.00; 5.43 5.11 7.95; 6.13 0.44 9.92; 5.45 5.09 11.88; 6.26 0.65 14.17; 0.78 4.45 6.00; 0.12 2.45 7.95; 0.81 4.43 9.92; 0.07 2.40 11.87; 0.49 4.15 13.88; 3.44 5.77 6.00; 2.77 3.78 7.95; 3.44 5.79 9.95; 2.77 3.87 11.96; 3.72 6.10 13.83; 4.77 3.12 6.00; 4.10 1.12 7.95; 4.73 3.13 9.90; 4.14 1.18 11.85; 4.60 2.97 13.95; 2.11 1.79 6.00; 1.45 6.44 7.95; 2.09 1.78 9.95; 1.41 6.34 12.00; 2.11 1.78 13.78"}, "notes_on_the_results": {"warnings": ["In the film's middle, bonds have changed by 0.01 Å rms and the spacing by −17.5%. So it is no longer quite the named crystal."]}, "run_times": ["structure search with the learned potential PET-MAD and D3 (81 atoms): 463 s on 16 vCPUs (AMD EPYC).", "r²SCAN+rVV10 relaxation of the stack in our DFT code (81 atoms): 1,421 s on 16 vCPUs (AMD EPYC).", "r²SCAN+rVV10 gating of the stack with frozen ions in our DFT code, 2 runs (81 atoms): 304 to 398 s each on 16 vCPUs (AMD EPYC).", "r²SCAN+rVV10 dielectric response of the bulk crystal in our DFT code (14 atoms): 50 s on 16 vCPUs (AMD EPYC)."]}